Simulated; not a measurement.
{"subject": "Diffusion of one Ti adatom on bare TaC(100)", "series": ["Adatoms on bare TaC(100), in which the adatom changes", "Ti adatoms on bare faces of compounds and semiconductors, in which the substrate changes"], "substrate": "The cell has Ta₃₆C₃₆ and one adatom, in 9.45 × 9.45 Å at 90°, and is 22.2 Å high. The slab was cut from the bulk crystal, with 4 atomic layers. The lowest 2 are held at the bulk's places. Its lattice constants are r²SCAN+rVV10's. The clean slab was relaxed in each semilocal method, also from one random shake, which found nothing lower by over 0.02 eV.", "method": {"r²SCAN+rVV10": "Plane-wave PAW in the DFT code, with a cutoff of 450 eV (the middle of a smooth one), 4 × 4 k-points shifted off Γ, Gaussian smearing of 0.15 eV extrapolated to zero, and a dipole correction. Spin is collinear, with a free moment. Each site and saddle is converged to 0.03 eV/Å on DFT's own forces, and each saddle's DFT curvature along its path is negative or nearly zero, unless a doubt says otherwise. Forces had an SCF tolerance of 1e-6 eV an atom, which is looser than the default. Each energy had the default, and the program's search for lower electronic states.", "rev-vdW-DF2": "Converged in the same way in the same cell, with a cutoff of 420 eV. r²SCAN+rVV10's points didn't give its barriers, so it had a search of its own, from those paths.", "RPBE": "Converged in the same way in the same cell, with a cutoff of 420 eV. Its points began at r²SCAN+rVV10's, and it had no search of its own for other sites or paths.", "search": "The learned potential PET-MAD-S v1.6.0, corrected to this case's 16 r²SCAN+rVV10 points, proposed the structures. From 6 unlike places it found 2 sites and traced 2 paths between sites. Exchange with the surface's atoms isn't covered. Every energy here is DFT's, but which sites a saddle joins, and the stability of each point in other directions, rest on that corrected potential.", "left_out": "The energies have no zero-point or thermal part, and no spin–orbit coupling. The cell is neutral, and the surface has no defects but those named."}, "known_errors": ["Against 87 measured barriers on flat faces, mostly of metals, r²SCAN+rVV10's median error is 26% (0.08 eV), more often too high than too low, which misses our mark of 20%. Between cases that share an adatom or a substrate and differ by over 0.1 eV, it has the right order in 169 of 186 pairs, with a mean error of 47% of the mean difference. The measurements have errors too, and those of different laboratories sometimes differ severalfold. Only 9 of them aren't on metals (Ge(001), Si(001), TiO2(110), graphene), and there the median error is 31% (0.09 eV), or 26% in PBEsol.", "Against 26 measured adsorption energies of metal atoms, nearly all on metals, r²SCAN+rVV10's median error is 26% (0.53 eV; always guessing the measured median gives 15%), and it binds too strongly in 21. That misses our mark of 10%.", "A harder search from other starts, begun on another potential, was made for 19 random cases of this sort (4 slower ones, on the less symmetric faces above all, had not ended, and may do worse). It changed 1 of 18 barriers by over 0.03 eV (+0.12 eV), and 3 more had a value in only one of the searches. Rearranged structures are only met by chance, and it met one over 0.1 eV below the usual search's lowest in 4 of those cases. In one its lowest site was 0.1 eV (3%) lower.", "Thicker or wider slabs of this sort weren't tried with an adatom."], "meanings": "An adsorption energy is from the clean slab and the free atom, and is negative where the atom binds. A barrier for hopping is the highest saddle on the lowest route that was found from the adatom's lowest site to a copy of it, less that site's energy. A structure counts as rearranged, and not as a site, if an atom of the slab has left its place, or if the adatom lies over 2 Å below where it would touch the slab from above (by covalent radii).", "doubts": ["Some of these results are doubtful; see the notes after them."], "energies_eV": {"barrier for hopping, in the easiest direction": {"r²SCAN+rVV10": 0.321, "rev-vdW-DF2": 0.153, "RPBE": 0.199}, "adsorption energy": {"r²SCAN+rVV10": -3.515, "rev-vdW-DF2": -3.978, "RPBE": -3.324}}, "agreement_between_methods": ["The barrier for hopping spans 0.168 eV among these 3 methods, or 75% of their mean size.", "The adsorption energy spans 0.654 eV among these 3 methods, or 18% of their mean size.", "They agree on the sign of each energy that more than one of them gives."], "rates_per_second": {"about": "At 25, 100, 250 and 400 °C, for crossing one copy of that saddle from the site that its barrier counts from, by transition-state theory with no tunnelling or recrossing. Every method takes r²SCAN+rVV10's prefactors, which treat the adatom alone, on a held slab, as a quantum harmonic oscillator. The prefactors haven't been checked against measurements, and an error of 0.1 eV in a barrier changes a rate 49-fold at 25 °C and 5.6-fold at 400 °C.", "hopping, in the easiest direction": {"prefactor": "1.9e12, 1.9e12, 1.9e12, 1.9e12 (from vibrations of 3.0, 3.0 and 9.1 THz at the site, and 5.0 and 8.8 THz across the saddle)", "note": "The barrier is under 3 kT from 400 °C in rev-vdW-DF2. The motion is then no longer by separate hops, and the rate is only a scale.", "r²SCAN+rVV10": "7.0e6, 8.7e7, 1.5e9, 7.4e9", "rev-vdW-DF2": "4.9e9, 1.6e10, 6.3e10, 1.3e11", "RPBE": "8.1e8, 3.9e9, 2.3e10, 6.1e10", "fastest_over_slowest": "6.9e2, 1.9e2, 42, 18"}}, "routes_in_r²SCAN+rVV10": {"barrier for hopping, in the easiest direction": "Routes of this height span the whole plane. On the corrected potential one of them has 2 moves, of 1.6 and 1.6 Å, and advances by (0.0, -3.2) Å."}, "sites_and_saddles_in_r²SCAN+rVV10": {"lowest site": {"nearest_neighbours_A": "1 C at 1.93, 1 Ta at 3.03, 2 Ta at 3.04, 1 Ta at 3.05", "height_over_the_clean_slab's_outermost_atom_A": 1.89, "most_displaced_atom_of_the_slab": "Ta, by 0.13 Å", "adatom's_Bader_charge_e": 0.71, "adatom's_Hirshfeld_moment_muB": 1.18, "cell's_moment_muB": 1.31, "change_in_the_work_function_eV": -0.58, "atoms_around_the_adatom_A": "Ti 0.00 0.00 0.00; C -0.01 0.01 -1.93; Ta 1.60 -1.60 -2.01; Ta 1.60 1.62 -2.01; Ta -1.62 -1.60 -2.01; Ta -1.62 1.62 -2.01; C 3.16 0.01 -1.90; C -0.01 -3.16 -1.90; C -0.01 3.17 -1.90; C -3.18 0.01 -1.90; Ta -0.01 0.01 -4.08"}, "saddle of the hop": {"energy_over_the_lowest_site_eV": 0.321, "nearest_neighbours_A": "1 C at 1.99, 2 Ta at 2.66", "height_over_the_clean_slab's_outermost_atom_A": 1.81, "most_displaced_atom_of_the_slab": "Ta, by 0.12 Å", "adatom's_Bader_charge_e": 0.79, "adatom's_Hirshfeld_moment_muB": 0.65, "cell's_moment_muB": 0.53, "change_in_the_work_function_eV": -0.47, "adatom's_rough_share_of_the_motion_along_the_path": 0.87, "atoms_around_the_adatom_A": "Ti 0.00 0.00 0.00; C 0.96 0.00 -1.75; Ta -0.62 1.68 -1.96; Ta -0.62 -1.68 -1.96; C -2.13 0.00 -1.70; Ta 2.59 1.61 -1.95; Ta 2.59 -1.61 -1.95; C 0.99 3.17 -1.82; C 0.99 -3.17 -1.82; Ta 0.94 0.00 -4.02"}, "other site 1": {"energy_over_the_lowest_site_eV": 0.192, "nearest_neighbours_A": "2 C at 2.16, 2 Ta at 2.56", "height_over_the_clean_slab's_outermost_atom_A": 1.72, "most_displaced_atom_of_the_slab": "C, by 0.18 Å", "adatom's_Bader_charge_e": 0.88, "adatom's_Hirshfeld_moment_muB": 0.0, "change_in_the_work_function_eV": -0.51, "atoms_around_the_adatom_A": "Ti 0.00 0.00 0.00; C -1.50 0.00 -1.55; C 1.50 0.00 -1.55; Ta 0.00 1.72 -1.89; Ta 0.00 -1.72 -1.89; C 1.59 3.18 -1.73; C -1.59 3.18 -1.73; C 1.59 -3.18 -1.73; C -1.59 -3.18 -1.73; Ta 3.17 1.59 -1.86; Ta 3.17 -1.59 -1.86; Ta -3.17 -1.59 -1.86; Ta -3.17 1.59 -1.86"}}, "in_the_other_searches": {"rev-vdW-DF2": {"lowest site": {"nearest_neighbours_A": "2 C at 2.16, 2 Ta at 2.56", "size_of_the_adatom's_moment_muB": 0.0}, "saddle of the easiest hop": {"nearest_neighbours_A": "1 C at 1.96, 2 Ta at 2.72", "size_of_the_adatom's_moment_muB": 0.31}}}, "clean_surface": {"work_function_eV": {"r²SCAN+rVV10": 3.59, "rev-vdW-DF2": 3.88, "RPBE": 3.41}, "top_layer's_d_band_centre_from_the_Fermi_level_eV": {"r²SCAN+rVV10": {"Ta": 0.7}}}, "free_atom": {"moment_muB": {"r²SCAN+rVV10": 4.0, "rev-vdW-DF2": 3.5, "RPBE": 3.7}, "note": "Each is that method's lowest state, while the real atom has 2 unpaired electrons (by ASE's table)."}, "notes_on_the_results": {"doubts": ["The separate search in rev-vdW-DF2 gave a lower barrier for hopping in the easiest direction. Its saddle isn't quite r²SCAN+rVV10's, so the difference may be a missed path's, and not the functional's.", "The methods give the adatom unlike spins at its lowest site, with 1.2 μB in r²SCAN+rVV10, 0.0 μB in rev-vdW-DF2 and 1.1 μB in RPBE."]}, "run_times": ["r²SCAN+rVV10 relaxation of a clean slab (72 atoms): 499 s on 16 vCPUs (AMD EPYC).", "search for sites and paths on the learned potential PET-MAD-S v1.6.0 (73 atoms): 71 s on 8 vCPUs (AMD EPYC).", "r²SCAN+rVV10 single points that steer the search in the DFT code, 3 runs (73 atoms): 255 to 469 s each on 16 vCPUs (Intel Xeon, Intel Xeon 6975P-C).", "search for sites and paths on the learned potential PET-MAD-S v1.6.0, corrected to the DFT points so far, 4 runs (73 atoms): 88 to 107 s each on 8 vCPUs (AMD EPYC, Intel Xeon).", "r²SCAN+rVV10 points that settle a minimum, and its search for lower states, in the DFT code, 2 runs (73 atoms): 838 to 2,449 s each on 16 vCPUs (Intel Xeon).", "r²SCAN+rVV10 points that settle a saddle, and its search for lower states, in the DFT code (73 atoms): 2,037 s on 16 vCPUs (Intel Xeon).", "r²SCAN+rVV10 single point of a clean slab, with the search for lower states, in the DFT code (72 atoms): 606 s on 16 vCPUs (Intel Xeon).", "r²SCAN+rVV10 states of a free atom in the DFT code (1 atoms): 146 s on 8 vCPUs (AMD EPYC).", "r²SCAN+rVV10 single points for the adatom's vibrations in the DFT code, 2 runs (73 atoms): 1,377 to 1,646 s each on 16 vCPUs (AMD EPYC 9755).", "rev-vdW-DF2 relaxation of a clean slab, 2 runs (72 atoms): 44 to 298 s each on 16 vCPUs (AMD EPYC).", "rev-vdW-DF2 single point of a clean slab, with the search for lower states, in the DFT code (72 atoms): 289 s on 16 vCPUs (AMD EPYC).", "rev-vdW-DF2 states of a free atom in the DFT code (1 atoms): 72 s on 8 vCPUs (AMD EPYC).", "rev-vdW-DF2 points that settle a minimum, and its search for lower states, in the DFT code, 2 runs (73 atoms): 367 to 855 s each on 16 vCPUs (AMD EPYC, Intel Xeon).", "rev-vdW-DF2 points that settle a saddle, and its search for lower states, in the DFT code (73 atoms): 2,161 s on 16 vCPUs (Intel Xeon).", "rev-vdW-DF2 single points that steer the search in the DFT code (73 atoms): 200 s on 16 vCPUs (AMD EPYC 9755).", "RPBE relaxation of a clean slab, 2 runs (72 atoms): 25 to 300 s each on 16 vCPUs (AMD EPYC).", "RPBE single point of a clean slab, with the search for lower states, in the DFT code (72 atoms): 260 s on 16 vCPUs (AMD EPYC).", "RPBE states of a free atom in the DFT code (1 atoms): 65 s on 8 vCPUs (AMD EPYC).", "RPBE points that settle a minimum, and its search for lower states, in the DFT code, 2 runs (73 atoms): 510 to 623 s each on 16 vCPUs (AMD EPYC).", "RPBE points that settle a saddle, and its search for lower states, in the DFT code (73 atoms): 4,227 s on 16 vCPUs (Intel Xeon)."]}